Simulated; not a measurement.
{"formula": "AgPtO2", "space_group": "C2/m", "property": "band gap", "method": {"name": "HSE06, without phonons or spin–orbit coupling, but for the values that name the coupling", "program": "dft", "known_error": "We have no test on such crystals, and in our tests on nine compounds of Pd, Pt or Ir without moments, none an oxide, fluoride or chloride, HSE06 missed the measured gap by 0.3 eV on average, either way."}, "notes": ["HSE06's band edges were sought on its k-mesh, at points where the ground state's bands lie at or near their edges, and where its own levels pointed to a narrower gap. So a place that symmetry doesn't fix is usually taken from those bands, and is only rough.", "The change that spin–orbit coupling makes to the gap is from HSE06 made self-consistent with it.", "Coordinates of k are in the reciprocal axes of the conventional cell."], "caution": "The crystal's structure or ground state is in some doubt; see the notes after the results.", "values": {"band_gap_eV": 1.17, "gap_type": "indirect", "valence_top_at": "zone-boundary point k = (0.5, 0.5, −0.5)", "conduction_bottom_at": "near k = (0, 0.33, 0.5)", "least_direct_gap_eV": 1.87, "least_direct_gap_at": "near k = (0.25, 0.4, −0.43)", "band_gap_with_spin_orbit_eV": 1.24, "least_direct_gap_with_spin_orbit_eV": 1.91}, "structure": {"cell": {"a": 10.624, "b": 3.081, "c": 6.453, "beta": 94.83}, "sites": [["Ag", "4i", 0.1387, 0, 0.449], ["Pt", "4i", 0.3842, 0, 0.0557], ["O", "4i", 0.069, 0, 0.7526], ["O", "4i", 0.1833, 0, 0.1291]], "relaxed_in": "r²SCAN", "starting_structure": "a calculated one from the Alexandria database"}, "ground_state": {"method": "r²SCAN", "program": "dft", "energy_above_hull_meV_per_atom": 51, "band_gap_eV": 0.28, "band_gap_with_spin_orbit_eV": 0.33, "magnetic_order": "none"}, "notes_on_the_results": {"notes": ["The remaining notes are on the crystal's structure and ground state.", "Another structure of this formula, one from the Materials Project in space group P2/m, lies 28 meV per atom below the crystal."]}, "run_times": {"this_property": ["HSE06 single point with band energies, 2 runs (8 atoms): 9 s (48 k-points, bands at 1 k-point) and 17 s (144 k-points, bands at 5 k-points) on 16 vCPUs (AMD EPYC).", "HSE06+SOC single point with band energies (8 atoms, 48 k-points, bands at 1 k-point): 38 s on 16 vCPUs (AMD EPYC).", "Together these used 17 vCPU-minutes."]}}